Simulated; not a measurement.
{"formula": "Ti3VPd", "space_group": "Ima2", "property": "orbital make-up of the electronic states", "method": {"name": "r²SCAN, with Löwdin's projections of the states", "program": "our DFT code", "known_error": "In our tests on 61 crystals, our DFT code and VASP agreed within 0.05 eV on a centre and 1 point on a share nine times in ten, but another choice of orbitals often changes a share by 10 to 60% of itself, and typically moves a centre by 0.1 eV, or by 0.3 for an early metal's d and 0.7 for a metal's p."}, "notes": ["Our DFT code projects the states on free atoms' orbitals, made orthogonal by Löwdin's method, and our own script averages over energy, so counts and shares are approximate.", "A shell's centre is the mean energy of the middle 80% of its filled states, over all its element's atoms, and its marks are the means around their 10% and 90% points. Its count includes its share of the bonds, so a formally empty shell has one too.", "Energies are from the Fermi level, and states are counted down to −12 eV, or −17 for Ti 3d and V 3d. A shell may have gaps between its marks, so its centre is a mean and needn't be a level. Weight in a distant band can pull a mark far out, and the centre too.", "Densities of states are of both spins, and are converged to about 5%, except beside narrow peaks and in dips. Those at the Fermi level are averaged over about 0.1 eV, so beside a steep edge they take in its tail.", "The rest of the states lies in shells that aren't named, such as most elements' outer s, or in no orbital, as between the atoms. Most metals' empty p shells aren't projected on, so their neighbours' counts and shares take in part of that weight.", "The remaining notes are on the crystal's structure and ground state.", "r²SCAN can give a metal moments that are too large, or that the real one lacks, and can choose the wrong order."], "values": {"filled_shells": {"Ti 3d": {"electrons_per_atom": 2.9, "centre_eV": -1.19, "lower_mark_eV": -3.7, "upper_mark_eV": -0.2}, "V 3d": {"electrons_per_atom": 4.0, "centre_eV": -1.28, "lower_mark_eV": -3.4, "upper_mark_eV": -0.3}, "Pd 4d": {"electrons_per_atom": 9.1, "centre_eV": -4.28, "lower_mark_eV": -4.8, "upper_mark_eV": -3.2}}, "states_at_the_fermi_level_per_eV_per_atom": 0.83, "mean_states_per_eV_per_atom_in_ranges_from_the_fermi_level": {"−1.5 to 0 eV": 1.32, "−0.3 to 0 eV": 1.32, "0 to 0.3 eV": 0.84, "0 to 1.5 eV": 1.09}, "shares_at_the_fermi_level_percent": {"Ti 3d": 62, "V 3d": 21, "Pd 4d": 3, "the rest": 14}, "states_at_the_fermi_level_per_eV_per_atom_of_its_element": {"Ti 3d": 0.86, "V 3d": 0.86, "Pd 4d": 0.12}}, "structure": {"cell": {"a": 4.705, "b": 12.959, "c": 5.288}, "sites": [["Ti", "4b", 0.25, 0.0652, 0], ["Ti", "4b", 0.25, 0.1989, 0.4905], ["Ti", "4b", 0.25, 0.6648, 0.6913], ["V", "4a", 0, 0, 0.4692], ["Pd", "4b", 0.25, 0.6401, 0.2327]], "relaxed_in": "r²SCAN", "starting_structure": "a calculated one from the Alexandria database"}, "ground_state": {"method": "r²SCAN", "program": "our DFT code", "energy_above_hull_meV_per_atom": 75, "magnetic_order": "ferrimagnetic"}, "notes_on_the_results": {"notes": ["Within 1.5 eV of the Fermi level the density of states, per eV and atom and averaged over about 0.1 eV, is highest (1.67) at −0.55 eV. It stays above half of that from −1.23 to −0.03 eV. Within 1.5 eV of the Fermi level it is lowest (0.74) at −1.40 eV."]}, "run_times": {"this_property": ["Our DFT code, r²SCAN single point with density of states (10 atoms, 8×8×8 k-mesh, 15×15×15 k-mesh for the density of states, spin-polarised): 4.8 min on 16 vCPUs (Intel Xeon)."]}}